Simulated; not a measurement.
{"material": "amorphous SiO₂/largely crystalline HfO₂ with an oxide layer of Ba", "family": "dipole layers between amorphous silica and largely crystalline hafnia", "design": {"dopant": "Ba", "codopant": null, "share": 50}, "added_cations_1e14_per_cm2": {"Ba": 7.26}, "method": "Learned potentials made this structure. NEP89 quenched the two films, and PET-MAD relaxed them, and then, with every mass set to 25 u, melted the middle of the stack at 5000 K, held it at 3200 K for 4.5 ps, cooled it to 1400 K in 9 ps and then to 100 K, and relaxed it. r²SCAN at 500 eV (PAW, Γ point, dipole correction) then relaxed it for up to 12 steps, towards 0.12 eV/Å. Atoms tagged 0 stayed where the potentials put them, and those tagged 2 moved as one body. The undoped stacks' and crystalline oxides' values were calculated beforehand in the DFT code, with the same PAW files. A threshold shift is the vacuum step of a blank, which is the same stack with a layer of HfO₂, less this stack's.", "check_against_measurements": "This method missed its check: for six elements, differences between mean shifts were 0.32 V off, where 0.25 was allowed and predicting no change gives 0.44. That supports a large change's direction, and not its size. The other quantities are unchecked. No measured shift was compared for Ba.", "limits": "There is no silicon channel, gate metal or fixed charge, and the layer was put at the interface by hand. The potentials have no explicit long-range electrostatics. PET-MAD's energies favour large dipoles more than r²SCAN's do, so it probably exaggerates differences between layers. The slab's free faces can set its gap. The melt's height is fixed by an assumed volume for each oxide, which the added thickness mostly repeats.", "note": "This is one small glass. Its step scatters from glass to glass by 0.6 to 1.2 V, depending on the layer, so only the mean of many is a prediction. A state's shares are as the DFT code divides it among the atoms, and another division would give other shares.", "zero_of_the_shifts": "The blank only adds HfO₂ to HfO₂, which should shift nothing, yet its vacuum step lies 0.26 ± 0.05 V from that of the stack with no layer, for an unknown cause. So the zero of these shifts is unsure by about that much, and those from the blank were mostly more negative than the measured ones.", "threshold_shift_of_all_cells_V": {"mean": -1.329, "standard_error": 0.079, "cells": 126, "mean_from_the_stack_with_no_layer": -1.066}, "r2SCAN": {"vacuum_step_hafnia_less_silica_eV": -0.904, "slab_gap_eV": 4.253, "highest_filled_state_shares": {"O": 0.94, "Si": 0.0, "Hf": 0.05, "Ba": 0.01}, "lowest_empty_state_shares": {"O": 0.37, "Si": 0.0, "Hf": 0.62, "Ba": 0.0}, "threshold_shift_V": -0.186, "largest_force_left_eV_per_angstrom": 0.084, "dopants": {"Ba": {"effective_coordination_number": 4.76, "oxygen_bond_angstrom": 2.645, "share_of_its_oxygens_on_Si": 0.64, "share_of_its_oxygens_on_Hf": 0.52}}, "Si_O_Si_bridges": 41, "oxygens_on_one_Si": 14, "O_O_bonds": 0}, "structure_from_the_learned_potentials": {"cell_angstrom": [10.5, 10.5, 30.0], "elements": "O O O Si O O Si Si O O O O O O Si O O Si Si O O O Si O O Si Si Si Si O O O Si Si O O O O O O O O O Si O Si O O O O O O Si Si Si O Si O Si O Si O O Si O Si Si O O O O O O O Hf Hf O O O Hf O O O Hf O Hf Hf O O O O Hf O Hf O O Hf O Hf O Hf O O Hf O Hf O O O O O O Hf O O O O Hf Hf Hf O O O O O Hf O Hf O O O Hf Hf Hf O O Hf O Hf O O O O O Ba O Ba Ba O O Ba Ba Ba O Ba O O O O Ba", "tags": "0101010001001100011110011111000000101000011100110011001110000000111100112121111221111222211111112111122221221222211122112221111212112112212211211111111111111111", "positions_angstrom": [[1.491, 1.993, 8.898], [3.506, 3.318, 10.65], [9.067, 2.102, 5.392], [6.492, 9.117, 10.702], [9.126, 8.83, 7.549], [3.611, 6.604, 12.35], [10.117, 4.784, 8.273], [3.852, 3.66, 6.561], [1.049, 8.034, 7.616], [7.0, 7.741, 11.285], [8.272, 7.332, 5.549], [5.706, 0.946, 8.119], [7.351, 1.831, 10.154], [0.57, 10.04, 9.086], [5.2, 6.271, 7.175], [8.322, 10.027, 5.354], [3.523, 3.583, 8.121], [1.562, 0.616, 9.775], [4.258, 1.123, 16.537], [2.852, 0.537, 17.147], [9.668, 8.054, 14.453], [2.605, 4.09, 5.648], [10.39, 8.672, 8.552], [3.226, 0.842, 9.817], [1.045, 6.186, 11.496], [0.06, 0.968, 12.582], [7.442, 1.253, 11.752], [10.043, 6.309, 10.795], [1.323, 4.971, 6.023], [8.034, 4.657, 5.745], [4.728, 7.453, 6.169], [4.507, 6.543, 8.623], [7.152, 0.854, 8.87], [3.943, 8.838, 6.465], [2.638, 7.828, 10.31], [4.949, 4.838, 6.471], [9.985, 4.937, 9.852], [9.481, 3.463, 7.569], [6.614, 1.457, 5.673], [8.233, 0.871, 7.651], [0.058, 4.29, 5.283], [7.28, 9.835, 9.463], [4.524, 6.649, 14.944], [3.927, 7.986, 9.321], [1.112, 4.947, 7.651], [1.286, 8.006, 6.004], [1.089, 0.616, 11.337], [5.06, 1.859, 17.829], [4.82, 10.1, 6.038], [6.773, 6.34, 7.436], [0.541, 2.377, 13.127], [0.35, 10.315, 13.717], [9.26, 3.594, 5.952], [5.319, 1.043, 6.528], [3.029, 2.548, 9.345], [4.981, 8.808, 10.192], [4.165, 5.743, 13.665], [9.29, 6.03, 7.634], [9.034, 8.709, 5.925], [0.013, 8.662, 5.275], [8.076, 6.075, 6.552], [2.578, 8.879, 5.615], [1.52, 6.485, 5.526], [8.101, 0.973, 6.028], [6.558, 10.347, 11.839], [2.242, 7.246, 11.789], [0.599, 8.77, 14.16], [10.052, 7.666, 9.836], [3.565, 8.89, 8.044], [4.25, 2.17, 6.132], [6.834, 2.402, 12.661], [9.0, 0.879, 12.095], [6.971, 5.405, 24.018], [1.209, 8.467, 15.657], [4.259, 5.642, 24.118], [4.678, 8.864, 20.392], [0.725, 3.766, 16.32], [2.979, 8.876, 19.177], [8.238, 5.572, 18.595], [4.375, 1.74, 24.158], [8.283, 0.291, 24.16], [0.231, 1.444, 18.691], [8.023, 3.379, 17.11], [9.648, 9.002, 20.414], [8.27, 7.568, 19.934], [7.04, 7.333, 23.332], [1.476, 3.598, 22.549], [5.337, 7.355, 24.551], [0.056, 3.523, 24.137], [9.365, 5.796, 15.91], [5.702, 8.887, 18.533], [9.796, 4.422, 17.385], [0.323, 6.242, 18.058], [9.955, 7.557, 16.639], [8.331, 1.399, 21.84], [5.175, 3.668, 20.176], [9.633, 9.113, 23.953], [2.752, 6.937, 21.145], [3.956, 5.398, 20.363], [5.798, 0.105, 20.706], [9.288, 1.856, 20.046], [8.099, 8.091, 24.725], [8.386, 6.216, 22.187], [9.249, 5.142, 23.712], [5.766, 1.989, 22.725], [5.013, 1.711, 19.826], [2.789, 2.149, 23.076], [4.969, 5.43, 22.303], [0.862, 10.162, 20.765], [2.404, 5.055, 23.555], [3.053, 0.032, 24.317], [8.558, 9.046, 22.243], [6.461, 3.911, 22.57], [5.769, 5.433, 18.043], [3.437, 9.565, 21.999], [9.738, 3.826, 19.505], [10.332, 6.802, 24.198], [4.248, 8.969, 23.787], [6.986, 3.994, 18.821], [6.8, 7.177, 18.587], [4.706, 3.69, 24.632], [5.567, 0.05, 24.278], [8.094, 3.33, 23.616], [3.031, 4.633, 14.006], [0.218, 7.156, 20.797], [9.2, 5.679, 20.44], [7.284, 2.059, 19.376], [9.46, 1.834, 23.495], [7.528, 4.326, 20.885], [0.281, 0.385, 24.105], [2.496, 4.188, 20.937], [1.712, 0.19, 18.874], [6.903, 0.15, 22.652], [1.667, 7.304, 19.345], [8.087, 8.076, 17.101], [2.952, 7.383, 24.013], [1.762, 0.253, 22.584], [3.05, 6.035, 18.664], [1.368, 6.86, 22.806], [5.873, 8.804, 22.384], [0.321, 1.961, 21.895], [0.028, 5.044, 22.096], [0.91, 8.829, 22.921], [8.728, 10.441, 19.565], [7.391, 0.139, 17.424], [5.439, 7.01, 20.241], [3.252, 2.158, 12.844], [7.346, 7.423, 13.708], [1.604, 8.189, 12.972], [5.211, 10.457, 15.968], [3.771, 8.421, 16.542], [3.085, 4.331, 16.693], [6.515, 3.394, 14.926], [8.977, 6.031, 11.949], [6.38, 4.955, 10.829], [5.61, 5.12, 13.171], [0.391, 8.818, 18.502], [3.152, 1.131, 19.952], [4.149, 2.302, 15.434], [0.32, 4.752, 13.836]]}, "structure_after_r2SCAN": {"cell_angstrom": [10.5, 10.5, 30.0], "elements": "O O O Si O O Si Si O O O O O O Si O O Si Si O O O Si O O Si Si Si Si O O O Si Si O O O O O O O O O Si O Si O O O O O O Si Si Si O Si O Si O Si O O Si O Si Si O O O O O O O Hf Hf O O O Hf O O O Hf O Hf Hf O O O O Hf O Hf O O Hf O Hf O Hf O O Hf O Hf O O O O O O Hf O O O O Hf Hf Hf O O O O O Hf O Hf O O O Hf Hf Hf O O Hf O Hf O O O O O Ba O Ba Ba O O Ba Ba Ba O Ba O O O O Ba", "tags": "0101010001001100011110011111000000101000011100110011001110000000111100112121111221111222211111112111122221221222211122112221111212112112212211211111111111111111", "positions_angstrom": [[1.491, 1.993, 8.898], [3.386, 3.322, 10.65], [9.067, 2.102, 5.392], [6.557, 9.122, 10.69], [9.126, 8.83, 7.549], [3.641, 6.768, 12.356], [10.117, 4.784, 8.273], [3.852, 3.66, 6.561], [1.049, 8.034, 7.616], [7.13, 7.764, 11.242], [8.272, 7.332, 5.549], [5.706, 0.946, 8.119], [7.394, 1.832, 10.134], [0.581, 10.047, 9.037], [5.2, 6.271, 7.175], [8.322, 10.027, 5.354], [3.523, 3.583, 8.121], [1.621, 0.589, 9.707], [4.554, 1.079, 16.151], [3.133, 0.521, 16.747], [9.747, 8.319, 14.36], [2.605, 4.09, 5.648], [10.39, 8.672, 8.552], [3.281, 0.84, 9.7], [1.156, 6.192, 11.374], [0.148, 0.981, 12.448], [7.57, 1.223, 11.715], [10.128, 6.336, 10.778], [1.323, 4.971, 6.023], [8.034, 4.657, 5.745], [4.728, 7.453, 6.169], [4.507, 6.543, 8.623], [7.152, 0.854, 8.87], [3.943, 8.838, 6.465], [2.66, 7.902, 10.24], [4.949, 4.838, 6.471], [9.956, 4.955, 9.848], [9.481, 3.463, 7.569], [6.614, 1.457, 5.673], [8.233, 0.871, 7.651], [0.058, 4.29, 5.283], [7.299, 9.83, 9.425], [4.823, 6.473, 14.8], [3.976, 7.997, 9.308], [1.112, 4.947, 7.651], [1.286, 8.006, 6.004], [1.219, 0.535, 11.278], [5.382, 1.787, 17.43], [4.82, 10.1, 6.038], [6.773, 6.34, 7.436], [0.529, 2.452, 12.854], [0.55, 10.49, 13.701], [9.26, 3.594, 5.952], [5.319, 1.043, 6.528], [3.013, 2.555, 9.329], [5.045, 8.775, 10.195], [4.343, 5.724, 13.444], [9.29, 6.03, 7.634], [9.034, 8.709, 5.925], [0.013, 8.662, 5.275], [8.076, 6.075, 6.552], [2.578, 8.879, 5.615], [1.52, 6.485, 5.526], [8.101, 0.973, 6.028], [6.61, 10.365, 11.804], [2.288, 7.315, 11.702], [0.714, 8.906, 14.023], [10.063, 7.677, 9.825], [3.565, 8.89, 8.044], [4.25, 2.17, 6.132], [7.127, 2.389, 12.676], [9.117, 0.717, 11.936], [7.259, 5.492, 23.63], [1.432, 8.447, 15.419], [4.547, 5.729, 23.73], [4.951, 8.959, 20.01], [0.977, 3.785, 16.002], [3.229, 8.931, 18.804], [8.492, 5.665, 18.228], [4.664, 1.826, 23.769], [8.571, 0.377, 23.772], [0.57, 1.545, 18.31], [8.289, 3.44, 16.756], [9.914, 9.09, 20.03], [8.554, 7.661, 19.542], [7.328, 7.419, 22.944], [1.765, 3.685, 22.161], [5.625, 7.442, 24.163], [0.345, 3.609, 23.749], [9.636, 5.879, 15.622], [5.956, 8.984, 18.17], [10.053, 4.465, 17.06], [0.541, 6.253, 17.834], [10.163, 7.637, 16.428], [8.629, 1.469, 21.451], [5.436, 3.735, 19.739], [9.921, 9.199, 23.565], [3.03, 6.995, 20.767], [4.249, 5.468, 19.981], [6.098, 0.173, 20.345], [9.618, 1.905, 19.67], [8.387, 8.177, 24.336], [8.674, 6.302, 21.799], [9.537, 5.229, 23.324], [6.054, 2.076, 22.336], [5.358, 1.761, 19.432], [3.078, 2.235, 22.688], [5.257, 5.516, 21.915], [1.122, 10.265, 20.371], [2.693, 5.141, 23.167], [3.342, 0.118, 23.929], [8.846, 9.132, 21.855], [6.749, 3.997, 22.182], [6.037, 5.493, 17.672], [3.713, 9.652, 21.611], [9.946, 3.879, 19.138], [10.62, 6.889, 23.81], [4.536, 9.056, 23.399], [7.272, 4.071, 18.48], [7.045, 7.252, 18.232], [4.994, 3.776, 24.244], [5.855, 0.136, 23.89], [8.382, 3.416, 23.228], [3.25, 4.584, 13.785], [0.492, 7.269, 20.466], [9.494, 5.779, 20.057], [7.552, 2.129, 19.018], [9.748, 1.921, 23.106], [7.788, 4.436, 20.513], [0.569, 0.471, 23.717], [2.773, 4.261, 20.531], [2.023, 0.256, 18.497], [7.191, 0.236, 22.264], [1.936, 7.354, 19.0], [8.257, 8.141, 16.746], [3.24, 7.469, 23.625], [2.05, 0.339, 22.196], [3.326, 6.118, 18.285], [1.657, 6.946, 22.418], [6.162, 8.89, 21.996], [0.608, 2.054, 21.498], [0.312, 5.118, 21.696], [1.199, 8.915, 22.532], [9.029, 10.524, 19.126], [7.696, 0.264, 16.98], [5.699, 7.101, 19.875], [3.328, 2.045, 12.736], [7.476, 7.435, 13.708], [1.558, 8.329, 12.736], [5.461, 10.396, 15.548], [4.028, 8.394, 16.235], [3.332, 4.263, 16.464], [6.64, 3.631, 14.735], [9.101, 6.076, 11.962], [6.815, 5.13, 10.624], [5.747, 5.199, 12.789], [0.616, 8.843, 18.132], [3.483, 1.169, 19.531], [4.416, 2.298, 15.106], [0.55, 4.754, 13.635]]}, "run_times": ["melt and quench of 2 cells with the learned potential PET-MAD, 64 runs (160 atoms): 2,282 to 7,462 s each on 4 vCPUs (AMD EPYC, Intel Xeon).", "r²SCAN relaxation, 126 runs (160 atoms): 100 to 864 s each on 16 vCPUs (AMD EPYC, Intel Xeon).", "HSE06 single point, 4 runs (160 atoms): 441 to 710 s each on 16 vCPUs (AMD EPYC, Intel Xeon)."]}